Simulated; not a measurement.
{"formula": "Na3Pr2HoSe6", "space_group": "C2/m", "property": "effective masses", "method": {"name": "r²SCAN+rVV10 without spin–orbit coupling or phonons, as the bare bands' conductivity masses, averaged over each edge's carriers at 300 K", "program": "Our DFT code and BoltzTraP2 26.3.1", "known_error": "We have no test with 4f electrons in the core, and in our tests against HSE06 with spin–orbit coupling, r²SCAN's mean masses were 8% off for the electrons of 12 semiconductors and 13% off for the holes of nine, which were mostly too light."}, "notes": ["A carrier's mass is the harmonic mean over directions.", "The distance to the next band is the least at one k-point, among the states within 0.1 eV of the edge.", "Real 4f levels, which are left out, can lie within the gap, and then take the place of a band edge.", "Coordinates of k are in the reciprocal axes of the conventional cell.", "The remaining notes are on the crystal's structure and ground state.", "Pr and Ho are calculated as trivalent, with their 4f electrons held in the core, so those moments and levels are left out. Their PAW files are pslibrary's, regenerated with an added f projector that was set by agreement with VASP.", "The gap in r²SCAN+rVV10 is usually too narrow, but the 4f levels that are left out, above all Pr's and Tb's, can really lie inside a wide gap, and make the real one narrower still."], "values": {"electron_mass_mₑ": 0.5, "electron_masses_by_direction_mₑ": {"along a": 0.45, "along b": 0.45, "normal to the ab plane": 0.63}, "electron_density_of_states_mass_mₑ": 1.3, "effective_density_of_conduction_states_at_300_K_per_cm3": 3.6e+19, "conduction_bottom_at": "zone-boundary point k = (0, 1, 0)", "distance_to_the_next_conduction_band_eV": 0.34, "hole_mass_mₑ": 1.1, "hole_masses_by_direction_mₑ": {"normal to the ab plane": 0.84, "along b": 1.3, "along a": 1.3}, "hole_density_of_states_mass_mₑ": 2.7, "effective_density_of_valence_states_at_300_K_per_cm3": 1.1e+20, "valence_top_at": "Γ", "distance_to_the_next_valence_band_eV": 0.0}, "structure": {"cell": {"a": 7.304, "b": 12.653, "c": 7.298, "beta": 109.52}, "sites": [["Na", "2a", 0, 0, 0], ["Na", "4g", 0, 0.3319, 0], ["Pr", "4h", 0, 0.1664, 0.5], ["Ho", "2d", 0, 0.5, 0.5], ["Se", "4i", 0.2576, 0, 0.7378], ["Se", "8j", 0.2405, 0.3389, 0.7388]], "relaxed_in": "r²SCAN+rVV10", "starting_structure": "a calculated one from the Alexandria database"}, "ground_state": {"method": "r²SCAN+rVV10", "program": "our DFT code", "energy_above_hull_meV_per_atom": 5, "magnetic_order_without_4f_moments": "none"}, "notes_on_the_results": {"notes": ["Two bands meet at the valence top, to within 5 meV."]}, "run_times": {"this_property": ["Our DFT code, r²SCAN+rVV10 single point with band energies, 6 runs (12 atoms, 36 k-points): from 5 s (bands at 63 k-points) to 18 s (bands at 128 k-points) on 16 vCPUs, summing to 69 s.", "BoltzTraP2, band interpolation and Boltzmann transport (12 atoms, 6 bands, 705 irreducible k-points): 29 s on 4 vCPUs (Intel Xeon).", "Together these used 20 vCPU-minutes."]}}